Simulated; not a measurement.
{"formula": "Sr5W2N7", "space_group": "P-1", "property": "relaxed structure and formation energy", "method": {"name": "r²SCAN", "program": "dft", "known_error": "On compounds other than oxides and halides in our tests, it missed measured formation enthalpies by 0.06 eV per atom and volumes by 1.6% on average. Its competing phases and elements may have used any of our builds. Put on one zero, their energies agreed within 0.13 meV per atom in nine of ten, but about one magnetic run in fifty ended in another state."}, "notes": ["A learned potential took the relaxation's first steps, and DFT finished it. No distortion of lower symmetry was looked for, except any that an order of spins or orbitals brings, so the crystal may be unstable against one.", "The values with spin–orbit coupling rest on a further run, with no atom moved. All the others leave it out.", "The hull is built from a list of measured and predicted phases of these elements, in the same method. Most of those were relaxed by a learned potential and then loosely by DFT, which in a few left the potential's cell as it was.", "In our tests the cohesive energies of 22 transition metals missed by 0.4 eV per atom on average, and a compound carries its elements' errors in proportion.", "A label such as Sr1 counts that element's sites, in the structure's order.", "The formation energy is relative to fcc Sr (ferromagnetic in r²SCAN, unlike the real metal; the moments lower that metal by about 8 meV per Sr atom), bcc W and N₂ molecules.", "Our list of phases has no other structure of this formula, so none was compared.", "The gap in r²SCAN is typically 20 to 30% too narrow, by our tests."], "values": {"formation_energy_eV_per_atom": -1.16, "energy_above_hull_meV_per_atom": 0, "cohesive_energy_eV_per_atom": 5.33, "band_gap_eV": 1.61, "gap_is_direct": false, "least_direct_gap_eV": 1.63, "density_g_per_cm3": 5.94, "volume_Å3_per_atom": 18.06, "magnetic_order": "none", "formation_energy_with_spin_orbit_eV_per_atom": -1.153, "band_gap_with_spin_orbit_eV": 1.6, "least_direct_gap_with_spin_orbit_eV": 1.63, "dimensions_of_bonding": 3, "is_polar": false, "nearest_neighbours_Å": {"W–N": 1.83, "Sr–N": 2.55}, "neighbours": {"Sr1": "5 N at 2.55 to 2.73 Å [1 more N at 3.51 Å]", "Sr2": "6 N at 2.57 to 2.93 Å", "Sr3": "6 N (5 at 2.55 to 2.69 and 1 at 3.42 Å), 2 W at 3.24 and 3.34 Å and 2 Sr at 3.39 and 3.45 Å [1 more N at 3.62 Å]", "Sr4": "7 N (6 at 2.56 to 3.07 and 1 at 3.52 Å), 2 W at 3.42 and 3.43 Å and 1 Sr at 3.47 Å", "Sr5": "7 N (6 at 2.59 to 2.89 and 1 at 3.49 Å) and 2 W at 3.34 and 3.37 Å", "W1": "4 N at 1.83 to 2.02 Å [WN₄ tetrahedron, uneven bonds, angles 93 to 117°]", "W2": "4 N (1 at 1.86, 1 at 1.87 and 2 at 1.88 Å) [WN₄ tetrahedron]", "N1": "2 W at 2.01 and 2.02 Å (87° apart) and 4 Sr (3 at 2.65 to 2.76 and 1 at 3.49 Å)", "N2 and N4": "1 W at 1.84 to 1.86 Å and 4 Sr at 2.55 to 2.85 Å", "N3": "1 W at 1.88 Å and 5 Sr (4 at 2.57 to 2.72 and 1 at 3.42 Å)", "N5": "1 W at 1.83 Å and 6 Sr (3 at 2.56 to 2.69 and 3 at 3.51 to 3.59 Å)", "N6 and N7": "1 W at 1.87 to 1.88 Å and 5 Sr at 2.55 to 3.07 Å"}, "shortest_distances_of_other_pairs_Å": {"W–W": 2.77}, "lowest_mixture_of_other_formulas": [{"formula": "Sr3WN4", "space_group": "C2/c", "share_of_atoms": 0.857, "formation_energy_eV_per_atom": -1.183, "structure_is_by_analogy": true}, {"formula": "Sr3W2N6", "space_group": "I4/mmm", "share_of_atoms": 0.131, "formation_energy_eV_per_atom": -1.064, "structure_is_by_analogy": true}, {"formula": "W", "share_of_atoms": 0.012}], "energy_above_that_mixture_meV_per_atom": -6}, "structure": {"cell": {"a": 6.466, "b": 9.338, "c": 9.346, "alpha": 64.42, "beta": 83.8, "gamma": 89.22}, "sites": [["Sr", "2i", 0.0968, 0.2074, 0.4243], ["Sr", "2i", 0.2041, 0.4153, 0.6487], ["Sr", "2i", 0.239, 0.0125, 0.0539], ["Sr", "2i", 0.345, 0.5926, 0.178], ["Sr", "2i", 0.401, 0.8471, 0.74], ["W", "2i", 0.0794, 0.3533, 0.026], ["W", "2i", 0.3787, 0.7848, 0.416], ["N", "2i", 0.0239, 0.5483, 0.8274], ["N", "2i", 0.088, 0.8115, 0.9601], ["N", "2i", 0.1488, 0.6731, 0.401], ["N", "2i", 0.2688, 0.9478, 0.4618], ["N", "2i", 0.3503, 0.2944, 0.043], ["N", "2i", 0.4542, 0.1337, 0.7806], ["N", "2i", 0.466, 0.3476, 0.4197]], "relaxed_in": "r²SCAN", "before_relaxation": {"source": "a guess, made by putting other elements into another crystal's structure, and relaxing or resizing it with learned potentials", "space_group": "P-1", "cell": {"a": 6.462, "b": 9.309, "c": 9.325, "alpha": 64.73, "beta": 83.21, "gamma": 89.2}, "sites": [["Sr", "2i", 0.0988, 0.2072, 0.4229], ["Sr", "2i", 0.2026, 0.4151, 0.6447], ["Sr", "2i", 0.2376, 0.0123, 0.0605], ["Sr", "2i", 0.3518, 0.5897, 0.1746], ["Sr", "2i", 0.3954, 0.8474, 0.7387], ["W", "2i", 0.0779, 0.357, 0.024], ["W", "2i", 0.3802, 0.784, 0.4146], ["N", "2i", 0.0342, 0.5526, 0.8252], ["N", "2i", 0.0852, 0.8074, 0.9689], ["N", "2i", 0.1494, 0.6727, 0.4001], ["N", "2i", 0.269, 0.9491, 0.4585], ["N", "2i", 0.3466, 0.2977, 0.0555], ["N", "2i", 0.4508, 0.1374, 0.7827], ["N", "2i", 0.4649, 0.3461, 0.4212]]}}, "notes_on_the_results": {"notes": ["Through its 5 to 7 N, each Sr shares a face with 0 to 1 Sr, edges with 5 to 8 Sr and 1 to 3 W, and corners with 5 to 8 Sr and 2 to 4 W. Through its 4 N, W1 shares edges with 4 Sr and 1 W, and corners with 8 Sr. Through its 4 N, W2 shares edges with 7 Sr, and corners with 5 Sr.", "No moments survive from a start with parallel spins.", "The band gap is indirect, from the zone-boundary point k = (0.5, 0, 0.5) to the zone-boundary point k = (0.5, −0.5, 0). The least direct gap lies at the zone-boundary point k = (0.5, −0.5, 0). Here k is in the reciprocal axes of the conventional cell."]}, "run_times": {"relaxation_and_ground_state": ["The learned potential PET-MAD, first guess at the structure, which DFT may not use (28 atoms): 16 s on 4 vCPUs (Intel Xeon).", "r²SCAN single point, 2 runs (28 atoms): 18 s (24 k-points, spin-polarised) and 39 s (80 k-points) on 16 vCPUs (AMD EPYC).", "r²SCAN single point (28 atoms, 18 k-points): 21 s on 4 vCPUs (AMD EPYC).", "r²SCAN relaxation (28 atoms, 24 k-points, 7 steps): 26 s on 16 vCPUs (AMD EPYC).", "r²SCAN single point with band energies, 2 runs (28 atoms, 24 k-points): 15 s (bands at 52 k-points) and 33 s (bands at 108 k-points) on 16 vCPUs (AMD EPYC).", "r²SCAN+SOC single point with band energies (28 atoms, 18 k-points, bands at 12 k-points): 37 s on 16 vCPUs (AMD EPYC).", "Together these used 47 vCPU-minutes."]}}